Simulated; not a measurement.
{"formula": "GeSb2Te4", "space_group": "R3m", "property": "Seebeck coefficient against doping and temperature", "of": {"carriers": "holes"}, "method": {"name": "Boltzmann equation at a constant relaxation time, on HSE06's bands with spin–orbit coupling, as our own script fitted them to its levels and r²SCAN's", "program": "The DFT code and BoltzTraP2 26.3.1", "known_error": "In our tests on five undoped semimetals at 300 K, it had the wrong sign in two, and missed the measured coefficients by 8 to 79 μV/K, while it gave another, Fe₂VAl, a false gap of about 1 eV. In later tests with the DFT code on ScAs and WSi₂, whose bands overlap by over 1 eV, it had the right signs, and missed their small coefficients by up to 7 μV/K. In our tests on 16 doped crystals with gaps under 1 eV in r²SCAN, it missed 66 measured coefficients by 20 μV/K in the median, and nine in ten by under 70."}, "notes": ["BoltzTraP2 interpolated the bands from 488 k-points that symmetry leaves distinct, and misses further points near the edges by about 3 meV.", "Each mass is that of one parabolic band with as many holes and the same conductivity or Seebeck coefficient. Those are of the holes alone, and count the undoped crystal's own among them.", "The values without an axis are for grains of all orientations side by side.", "While one sign of carrier conducts, the coefficient depends on how the relaxation time changes with energy, and not on its length. The second set of values has scattering in proportion to the density of states, which in doped crystals missed measurements by more, nearly always falling short, and sometimes had the wrong sign. Among undoped semimetals it had the measured sign in CoSi, NbP, NbAs, TaAs and ScAs, but on r²SCAN's bands not in Fe₂VAl.", "Doping only moves the Fermi level in the static crystal's bands, which is crude at 10²¹ per cm³. Phonon drag and polarons are left out, and whether the crystal can be so doped or so heated isn't calculated.", "The remaining notes are on the crystal's structure and ground state.", "Without spin–orbit coupling, a narrow gap in r²SCAN+rVV10 of a compound of Sb, Te, Hg or Tl can be too wide as well as too narrow.", "With spin–orbit coupling a gap in r²SCAN+rVV10 is usually too narrow, so it needn't be nearer the real one than the gap without."], "caution": "Some of these results are doubtful; see the notes after them.", "values": {"net_doping_per_cm3": [1e+18, 1e+19, 1e+20, 1e+21], "seebeck_coefficient_microvolt_per_K": {"300 K": [46, 82, 52, 22], "600 K": [44, 64, 98, 39], "900 K": [29, 42, 104, 58]}, "seebeck_coefficient_with_scattering_by_density_of_states_microvolt_per_K": {"300 K": [12, 32, -9, -6], "600 K": [4, 9, 10, 3], "900 K": [4, 5, 11, 5]}, "seebeck_coefficient_by_axis_microvolt_per_K": {"a": {"300 K": [36, 75, 53, 20], "600 K": [31, 52, 96, 35], "900 K": [18, 30, 97, 52]}, "c": {"300 K": [109, 116, 51, 28], "600 K": [126, 133, 109, 53], "900 K": [100, 111, 139, 76]}}, "conductivity_over_relaxation_time_1e18_per_ohm_m_s": {"300 K": [3.3, 3.9, 14, 56], "600 K": [5.8, 6.1, 12, 53], "900 K": [8.7, 8.9, 13, 51]}, "conductivity_over_relaxation_time_by_axis_1e18_per_ohm_m_s": {"a": {"300 K": [4.2, 4.9, 17, 65], "600 K": [7.5, 7.8, 15, 62], "900 K": [11, 11, 15, 59]}, "c": {"300 K": [1.4, 2.0, 7.6, 37], "600 K": [2.4, 2.7, 6.7, 36], "900 K": [3.7, 3.9, 6.6, 35]}}, "undoped_seebeck_coefficient_microvolt_per_K": {"300 K": 41, "600 K": 41, "900 K": 28}, "undoped_seebeck_coefficient_with_scattering_by_density_of_states_microvolt_per_K": {"300 K": 9, "600 K": 3, "900 K": 4}, "undoped_seebeck_coefficient_by_axis_microvolt_per_K": {"a": {"300 K": 30, "600 K": 28, "900 K": 16}, "c": {"300 K": 107, "600 K": 125, "900 K": 99}}, "undoped_conductivity_over_relaxation_time_1e18_per_ohm_m_s": {"300 K": 3.2, "600 K": 5.7, "900 K": 8.7}, "undoped_conductivity_over_relaxation_time_by_axis_1e18_per_ohm_m_s": {"a": {"300 K": 4.1, "600 K": 7.4, "900 K": 11}, "c": {"300 K": 1.4, "600 K": 2.3, "900 K": 3.6}}, "undoped_carriers_of_each_sign_per_cm3": {"300 K": 8e+18, "600 K": 2e+19, "900 K": 4.2e+19}, "fermi_level_below_the_valence_band_top_eV": {"300 K": [0.03, 0.05, 0.16, 0.47], "600 K": [0.02, 0.03, 0.14, 0.46], "900 K": [0.01, 0.02, 0.11, 0.44]}, "conductivity_mass_in_electron_masses": {"300 K": [0.12, 0.13, 0.2, 0.51], "600 K": [0.18, 0.18, 0.24, 0.53], "900 K": [0.25, 0.25, 0.29, 0.56]}, "seebeck_mass_in_electron_masses": {"300 K": [0.37, 0.37, 0.39, 0.73], "600 K": [0.41, 0.41, 0.45, 0.66], "900 K": [0.48, 0.48, 0.51, 0.66]}, "highest_power_factor_over_relaxation_time_1e10_W_per_m_K2_s": {"300 K": 5.2, "600 K": 13, "900 K": 23}, "doping_at_that_power_factor_per_cm3": {"300 K": 4e+19, "600 K": 2e+20, "900 K": 4e+20}, "seebeck_coefficient_at_that_power_factor_microvolt_per_K": {"300 K": 85, "600 K": 84, "900 K": 91}, "with_a_coefficient_of_at_least_100_microvolt_per_K": {"highest_power_factor_over_relaxation_time_1e10_W_per_m_K2_s": {"600 K": 12, "900 K": 22}, "doping_at_that_power_factor_per_cm3": {"600 K": 9e+19, "900 K": 3e+20}, "seebeck_coefficient_at_that_power_factor_microvolt_per_K": {"600 K": 100, "900 K": 101}}, "overlap_of_these_bands_eV": 0.05}, "structure": {"cell": {"a": 4.243, "c": 41.948}, "sites": [["Ge", "3a", 0, 0, 0], ["Sb", "3a", 0, 0, 0.1452], ["Sb", "3a", 0, 0, 0.5739], ["Te", "3a", 0, 0, 0.2821], ["Te", "3a", 0, 0, 0.4379], ["Te", "3a", 0, 0, 0.7], ["Te", "3a", 0, 0, 0.8603]], "relaxed_in": "r²SCAN+rVV10", "starting_structure": "a calculated one from the Materials Project"}, "ground_state": {"method": "r²SCAN+rVV10", "program": "dft", "energy_above_hull_meV_per_atom": 15, "magnetic_order": "none"}, "notes_on_the_results": {"notes": ["The bands are r²SCAN's, corrected by a fit to HSE06's own levels at 56 k-points. Near the edges the fit misses a point that is left out of it by about 12 meV, on average.", "The bands have an overlap of 0.05 eV, against an overlap of 0.05 eV in r²SCAN with spin–orbit coupling. A narrow gap or an overlap can change much with the method, and these results with it. HSE06 was made self-consistent on a thin k-mesh, which can widen a narrow gap by about 0.05 eV.", "Within 0.3 eV of their top, the valence bands have maxima at a point near k = (0, 0.08, 0.2) (6 valleys, with one spin), at a point near k = (0.07, 0.07, 1.5) (6 valleys, with one spin, 0.16 eV lower) and at a point near k = (0, 0.08, 0.07) (6 valleys, with one spin, 0.23 eV lower). Here k is in the reciprocal axes of the conventional cell. Near the conduction band's bottom the fit misses one of HSE06's own levels by 26 meV. Valleys with a barrier of under 15 meV between them count as one. Where the coupling parts the spins, a valley that is named for a point may lie beside it.", "The undoped crystal's own electrons and holes change the coefficient by 10 μV/K or more up to 10¹⁹ per cm³ at 300 K, up to 10²⁰ at 600 K and up to 10²⁰ at 900 K, and the second set's often at heavier doping and lower temperature too. Those values hang on the overlap, and on giving electrons and holes the same relaxation time.", "The undoped values hang on the overlap, and the coefficient above all on the assumption that electrons and holes have the same relaxation time.", "The highest power factor is sought among the dopings of 10¹⁷ to 10²¹ per cm³ that give the coefficient the carriers' own sign, and leave the Fermi level within 0.5 eV of the overlap. At 300, 600 and 900 K its coefficient is under 100 μV/K in size, so the carriers' own conduction of heat would leave a poor thermoelectric.", "The remaining notes are on the crystal's structure and ground state.", "Another structure of this formula, one from Alexandria in space group R-3m, lies 7 meV per atom below the crystal."]}, "run_times": {"this_property": ["r²SCAN single point, 2 runs (7 atoms): 5 s (49 k-points) and 8 s (196 k-points) on 4 vCPUs (AMD EPYC 9R45).", "r²SCAN single point with band energies, 3 runs (7 atoms, 121 k-points): from 6 s (bands at 3 k-points) to 14 s (bands at 88 k-points) on 4 vCPUs, summing to 30 s.", "r²SCAN+SOC single point with band energies, 9 runs (7 atoms, 100 k-points): from 13 s (bands at 11 k-points) to 51 s (bands at 130 k-points) on 16 vCPUs, summing to 3.9 min.", "r²SCAN+SOC single point with band energies (7 atoms, 100 k-points, bands at 4 k-points): 26 s on 4 vCPUs (AMD EPYC).", "Gaussian-process model of a hybrid's correction to the bands, 4 runs: 4 s each on 4 vCPUs (AMD EPYC), summing to 16 s.", "HSE06+SOC single point with band energies, 3 runs (7 atoms, 16 k-points, light settings): from 1.8 min to 2.9 min (both of those: bands at 16 k-points) on 16 vCPUs (AMD EPYC), summing to 6.6 min.", "BoltzTraP2, band interpolation and Boltzmann transport (7 atoms, 14 bands, 488 irreducible k-points): 14 s on 4 vCPUs (AMD EPYC).", "BoltzTraP2, band interpolation and search for valleys (7 atoms, 14 bands, 488 irreducible k-points): 12 s on 4 vCPUs (AMD EPYC).", "Together these used 2.9 vCPU-hours."]}}